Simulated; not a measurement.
{"formula": "NiRh2", "space_group": "P4/nmm", "property": "optical response and colour of a metal", "method": {"name": "r²SCAN", "program": "dft", "known_error": "In our tests on 21 metals, its reflectance near 633 nm missed the measured one by 4 percentage points in the median, but by 19 to 28 in copper, TiN and AuAl₂, and in an earlier test by 38 in VN."}, "notes": ["The spectrum is that of independent particles, without local fields or spin–orbit coupling. The free electrons' damping isn't calculated, but taken as 0.1 eV. The transitions between bands are smeared by 0.1 eV, and their lifetimes, which would smooth peaks and dips, are left out.", "A reflectance is a flat surface's at normal incidence, and the colour is that of its mirror reflection in daylight. They and ε are means over polarisations. The film is free-standing and has that mean ε, and the sunlight is AM1.5G. The sphere is far smaller than the wavelength, and a value for a range is a mean over photon energy.", "These are the figures of the magnetic order that is given, and can change much with that order. The plasma energy and colour can be far off if the moments are false.", "The lowest plasmon is taken as the first energy at which ε₁ rises through zero with an ε₂ under 2, or under 5 if that zero is sharp. The strongest peak of energy loss can lie far higher. Over 8 eV ε₁ often grazes zero, so the plasmon can be many eV wide, and another zero could have counted. Its energy hasn't been tested against measurement.", "The remaining notes are on the crystal's structure and ground state.", "r²SCAN can give a metal moments that are too large, or that the real one lacks, and can choose the wrong order."], "caution": "The crystal's structure or ground state is in some doubt; see the notes after the results.", "values": {"unscreened_plasma_energy_of_free_electrons_eV": 6.97, "least_unscreened_plasma_energy_over_polarisations_eV": 5.84, "polarisation_of_plasmon_and_onset": "across c", "lowest_plasmon_eV": 8.95, "interband_onset_eV": null, "reflectance_percent": {"450 nm": 75, "550 nm": 77, "633 nm": 80, "650 nm": 80}, "permittivity_at_633_nm": {"ε1": -30, "ε2": 29}, "interband_ε2": {"0.5 eV": 191, "0.75 eV": 100, "1 eV": 70, "1.25 eV": 60, "1.5 eV": 47, "2 eV": 27, "3 eV": 15, "5 eV": 4.3}, "plasmonic_quality_−ε1/ε2_at_633_nm": 1.1, "colour_CIELAB": {"L*": 91, "a*": 1, "b*": 2, "C*": 2}, "sunlight_absorbed_by_an_opaque_piece_percent": 19, "daylight_through_a_10_nm_film_percent": 12, "width_of_hyperbolic_range_eV": 0.0, "absorption_of_a_small_sphere_in_water_um2_per_um3": {"400 to 700 nm": 7.7, "700 to 1350 nm": 1.7}, "mean_interband_ε2_from_800_to_2500_nm": 84}, "structure": {"origin_choice": 2, "cell": {"a": 2.657, "c": 10.873}, "sites": [["Ni", "2c", 0.25, 0.25, 0.0737], ["Rh", "2c", 0.25, 0.25, 0.4121], ["Rh", "2c", 0.25, 0.25, 0.7645]], "relaxed_in": "r²SCAN", "starting_structure": "a calculated one from the Alexandria database"}, "ground_state": {"method": "r²SCAN", "program": "dft", "energy_above_hull_meV_per_atom": 34, "magnetic_order": "ferromagnetic", "kind_of_order_is_decided_in_this_method": false}, "notes_on_the_results": {"notes": ["The free electrons' plasma energy is 6.97 eV (7.5 across c and 5.8 along c). The plasmon is given for light polarised across c, where the crystal conducts best. With the transitions between bands, the lowest plasmon lies at 8.95 eV, where that polarisation's ε₁ rises through zero and ε₂, with the free electrons' part, is 1.6.", "For light polarised across c, the ε₂ of the transitions between bands is already over 1 at 0.3 eV, the lowest energy that is looked at, so no onset is given. A clear window, in which it stays under 1 just above the plasmon, is looked for only where the plasmon lies under 5 eV.", "The absorption of a small sphere of it in water has no strong, clear peak between 0.5 and 5 eV, but rises to 106 μm² per μm³ by 5 eV. The sphere's plasmon needs ε₁ near −3.5 and a small ε₂.", "The remaining notes are on the crystal's structure and ground state.", "The magnetic order is undecided, since the lowest states are too close to rank with confidence."]}, "run_times": {"this_property": ["r²SCAN single point with independent-particle optics (6 atoms, 1,352 k-points, 676-point k-mesh for the optics, 111 bands, k·p interpolation between the k-points, spin-polarised): 3.8 min on 4 vCPUs (Intel Xeon)."]}}